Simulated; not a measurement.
{"formula": "Ba3Bi2O7", "space_group": "I4/mmm", "property": "surface energy and work function", "of": {"face": "(1 0 3)", "terminations": ["half a plane of Ba, with O at 0.22 Å beneath it as cut", "half a plane of Ba, with O at 0.55 Å beneath it as cut"]}, "method": {"name": "r²SCAN on a slab", "program": "dft", "known_error": "In our r²SCAN tests, work functions were 0.2 eV too low on average and up to 0.7 (37 faces of 16 crystals), and five elements' mean surface energies within 21% of measurement; compounds' are untested."}, "notes": ["The surface stress is rough: in our test on one face of a metal, it went from 0.8 to 1.9 N/m with the mesh and the thickness.", "The cut leaves half of one plane on each side, and a face that ends in a whole plane can have very different values.", "The cut breaks 24.0 Ba–O (2.54 to 3.11 Å) and 5.3 Bi–O (2.19 to 2.22 Å) bonds per nm², for the two new faces together.", "The slab's two sides differ, so its energy and stress are their means, and any pair of numbers is in the order of the terminations.", "The slab is bare and stoichiometric. A learned potential (PET-OMat) chose its cut and starting positions, from which r²SCAN relaxed it, with its middle held. A reconstruction may have been missed, and no other thickness was tried.", "The values leave out spin–orbit coupling."], "caution": "Some of these results are doubtful; see the notes after them.", "structure": {"cell": {"a": 4.376, "c": 22.163}, "sites": [["Ba", "2a", 0, 0, 0], ["Ba", "4e", 0, 0, 0.186], ["Bi", "4e", 0, 0, 0.3998], ["O", "2b", 0, 0, 0.5], ["O", "4e", 0, 0, 0.3006], ["O", "8g", 0, 0.5, 0.0987]], "relaxed_in": "r²SCAN", "starting_structure": "a calculated one from the Alexandria database", "slab": {"atoms": 72, "thickness_A": 11.3, "surface_cell": {"a": 8.75, "b": 13.06, "gamma": 99.6}}}, "values": {"mean_surface_energy_J_per_m2": 0.72, "work_function_eV": [2.73, 3.76], "mean_tensile_surface_stress_averaged_over_directions_N_per_m": 0.7, "outer_atoms_move_out_from_slab_middle_A": [{"Ba": -0.42}, {"Ba": -0.53}]}, "ground_state": {"method": "r²SCAN", "program": "dft", "energy_above_hull_meV_per_atom": 21, "magnetic_order": "none"}, "notes_on_the_results": {"notes": ["Relaxed in a learned potential, the crystal itself gains a little by distorting, which may have lowered this surface energy by up to 0.04 J/m².", "Another cut of this face gives 0.76 J/m², as the mean of its two sides.", "Another cut of this face gives 0.72 J/m², as the mean of its two sides.", "Another cut of this face gives 0.71 J/m².", "The remaining notes are on the crystal's structure and ground state.", "The crystal lies 21 meV per atom above another structure of this formula, one built by analogy with a form of Ba₃Sn₂O₇, in space group P2_1/m.", "By the formula's charges, its Bi has a partly filled s shell, so in the real crystal those ions may split into two valences and open a gap. In our tests BaBiO₃, SrBiO₃ and BiO₂ were metals with one Bi site, but had gaps in lower forms with two."]}, "run_times": {"this_property": ["The learned potential PET-OMat, first guess at the structure, which DFT may not use (12 atoms): 8 s on 4 vCPUs (Intel Xeon).", "The learned potential PET-OMat, screening and relaxations of candidate slabs, 4 runs (at most 112 atoms): from 53 s (1 face) to 11 min (14 faces) on 16 vCPUs (AMD EPYC), summing to 16 min.", "r²SCAN relaxation in a fixed cell, 6 runs (cell with vacuum): from 10 s (12 atoms, 81 k-points, 3 steps) to 5.2 min (72 atoms, 15 k-points, 9 steps) on 16 vCPUs (AMD EPYC), summing to 15 min.", "r²SCAN single point (12 atoms, 169 k-points, cell with vacuum): 30 s on 4 vCPUs (AMD EPYC).", "r²SCAN single point, 9 runs: from 25 s (12 atoms, 1,014 k-points) to 4.1 min (72 atoms, 35 k-points, cell with vacuum) on 16 vCPUs (AMD EPYC), summing to 17 min.", "r²SCAN single point with band energies (72 atoms, 35 k-points, bands at 17 k-points, cell with vacuum): 3.4 min on 16 vCPUs (AMD EPYC).", "Together these used 14 vCPU-hours.", "These runs were for 6 cuts of its faces together."]}}